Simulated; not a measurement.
{"formula": "K3MnH5", "space_group": "I4/mcm", "property": "refractive index and optical absorption", "method": {"name": "r²SCAN by independent particles, moved to HSE06's gap, without excitons, local fields, phonons or spin–orbit coupling", "program": "dft", "known_error": "We have no test on magnets, and in our tests on 54 other crystals with direct gaps over 1.2 eV, it missed the refractive index measured below the gap by 3% on average."}, "notes": ["In a magnet one shift for all transitions is crude, and those within an ion's own shell, which colour many such crystals, are missing.", "The onsets share the error of HSE06's gap. In our tests on 44 magnetic insulators of 3d metals, HSE06 missed the measured gap, mostly an edge of absorption, by 0.7 eV on average, and was usually too wide.", "Coordinates of k are in the reciprocal axes of the conventional cell.", "The remaining notes are on the crystal's structure and ground state.", "r²SCAN can choose the wrong magnetic order, or give one to a crystal that really has none."], "caution": "The crystal's structure or ground state is in some doubt; see the notes after the results.", "values": {"refractive_index_at_long_wavelengths": 1.65, "electronic_permittivity": 2.73, "refractive_index_at_589_nm": 1.7, "birefringence_at_long_wavelengths": 0.005, "birefringence_at_589_nm": 0.001, "abbe_number": 20, "onset_of_direct_absorption_at_1_per_μm_eV": 4.17, "onset_above_band_gap_eV": 0.01, "onset_of_direct_absorption_at_10_per_μm_eV": 4.28, "direct_absorption_at_589_nm_per_μm": 0, "efficiency_of_an_ideal_solar_cell_0.5_μm_thick_by_direct_absorption_percent": 0.0}, "structure": {"cell": {"a": 7.532, "c": 11.615}, "sites": [["K", "4a", 0, 0, 0.25], ["K", "8h", 0.182, 0.682, 0], ["Mn", "4b", 0, 0.5, 0.25], ["H", "4c", 0, 0, 0], ["H", "16l", 0.1297, 0.6297, 0.3434]], "relaxed_in": "r²SCAN", "starting_structure": "a calculated one from the Materials Project"}, "ground_state": {"method": "r²SCAN", "program": "dft", "energy_above_hull_meV_per_atom": 0, "magnetic_order": "antiferromagnetic"}, "notes_on_the_results": {"notes": ["Every transition is moved up by 1.14 eV, which makes the least direct gap 4.16 eV, as in HSE06. That is also its band gap.", "The transition across r²SCAN's least direct gap, at a point near k = (0.09, 0.03, 0), is weak: its Kane energy 2|p|²/m is 0.13 eV, as a mean over polarisations (0.03 across c and 0.33 along c). The first transition at that point whose mean Kane energy is 1 eV or more lies 1.39 eV higher.", "The polarisations' onsets lie close together: their spread, from where one reaches 1 per μm to where all do, is 0.03 eV.", "Up to 11 eV, the mean ε₂, smoothed, has peaks of 2.3 at 4.5 eV, 3.9 at 6.3 eV, 4.2 at 7.8 eV and 2.3 at 9.0 eV.", "The remaining notes are on the crystal's structure and ground state.", "Without a U, the gap in r²SCAN of a compound with moments on an open d shell can be several times too narrow."]}, "run_times": {"this_property": ["HSE06 single point with band energies (18 atoms, 3×3×3 k-mesh, bands at 6 k-points, spin-polarised): 57 s on 16 vCPUs (AMD EPYC).", "r²SCAN single point with independent-particle optics, 2 runs (18 atoms, 5×5×5 k-mesh, spin-polarised): 28 s (1 k-point for the optics, 42 empty bands) and 2.4 min (76 empty bands) on 16 vCPUs (AMD EPYC).", "Together these used 61 vCPU-minutes."]}}